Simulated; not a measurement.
{"material": "amorphous B₀.₅Si₀.₅O₀.₇N₀.₇ on 4H-SiC", "family": "amorphous insulators on GaN and silicon carbide", "design": {"channel": "4H-SiC", "host": "B", "guest": "Si", "share": 0.5, "nitrogen": 0.5}, "what": "band alignment of amorphous B₀.₅Si₀.₅O₀.₇N₀.₇ on 4H-SiC(0001)", "method": "The line-up is the mean of 10 stacks in r²SCAN, and the insulator's edges are the median of 6 vibrating cells in dielectric-dependent PBE0. All were quenched with the learned potential PET-MAD. The channel's edges are HSE06's, with spin–orbit coupling. The code is our DFT code, but for the channel's lattice and spin–orbit shift and the permittivity, which are VASP's. The interfaces are abrupt, with no interlayer. A stack has a gap if r²SCAN gives it over 0.3 eV at its one k-point. The others are averaged in, and the barriers are unsound if they are the majority. The optical permittivity is from r²SCAN in VASP.", "check_against_measurements": {"summary": "Barriers for holes were compared with 18 photoemission values from three groups, mostly of simple oxides on GaN. A change of insulator within one group's values was 0.63 eV off, against 1.03 eV for predicting no change, but among the metal oxides alone it was hardly better than predicting no change. Barriers for electrons failed the same check (1.6 eV off, no better than no change), and oxynitrides, the interface's own dipole and the other properties are unchecked.", "properties": {"barrier for holes": {"bar": "missed, with an error in a change of 0.63 eV, where 0.5 was allowed and predicting no change gives 1.03", "least_change_taken_as_resolved": "0.65 eV"}}, "failed": {"barrier for electrons": "an error in a change of 1.63 eV, against a bar of 0.50 and 1.60 for predicting no change"}}, "known_limit": "Against 12 measured cases on GaN and SiC, ten of this method's conduction edges were within about 0.8 eV, as often high as low. MgO's was about 3 eV too low, and that of an oxide of Al and Ti 1.5 eV too high. So a change in the barrier for electrons between insulators was no better than predicting none.", "caveats": ["By our own rule, a cell is partly crystallised if its cations' strongest Bragg peak is over half a perfect crystal's. Glassy ones have 0.15 to 0.4 of it, and some lie between.", "The hybrid's gaps of these glasses can miss those of real films by about 2 eV either way. Silica's is 9.9 eV against a measured 8.9 (Afanas'ev and Stesmans, 2000), and MgO's barriers on GaN are 2.3 eV for holes and 0.1 for electrons, against a measured 1.2 and 2.8 (Supardan and colleagues, 2019)."], "against_photoemission": "This very pair wasn't compared. In the check's SiO₂ on 4H-SiC, the insulator's conduction edge over the channel's valence edge is 0.13 eV above one group's measured value, and the barrier for holes is 0.88 eV above one group's measured value. Nitrogen moves the valence edge, and this design may miss by another amount.", "percent_of_stacks_with_a_gap": 90.0, "channel_gap_ev": 3.137, "values": {"electron_barrier_ev": 2.837, "hole_barrier_ev": 0.742, "insulator_gap_ev": 6.716, "density_g_cm3": 2.178, "optical_permittivity": 2.746}, "standard_errors_of_sampling": {"electron_barrier_ev": 0.164, "hole_barrier_ev": 0.175, "insulator_gap_ev": 0.138, "density_g_cm3": 0.037, "optical_permittivity": 0.027}, "partly_crystallised_but_counted_with_the_rest": {"stacks": "0 of 10", "cells_of_the_glass": "0 of 6"}, "definitions": "The barrier for holes is the channel's valence edge less the insulator's, and that for electrons is the insulator's conduction edge less the channel's. By our own rule, the glass's valence edge passes over one filled level for every 20 anions, which in oxides usually puts it 0.2 to 0.7 eV under the highest, and with nitrogen can put it further. Its conduction edge passes over up to as many empty levels that are spread over fewer than ten atoms.", "run_times": ["r²SCAN and HSE06 on the channel's crystal in our DFT code (8 atoms): 8 s on 16 vCPUs (Intel Xeon).", "melt, quench and vibrations of the glass with PET-MAD, 6 runs (134 atoms): 2,692 to 3,942 s each on 4 vCPUs (AMD EPYC).", "r²SCAN relaxation of the glass in our DFT code, 6 runs (134 atoms): 124 to 502 s each on 16 vCPUs (AMD EPYC, Intel Xeon).", "levels of the glass in our DFT code, once with HSE06 and twice with dielectric-dependent PBE0, 6 runs (134 atoms): 276 to 557 s each on 16 vCPUs (AMD EPYC, Intel Xeon).", "melt and quench of the insulator on the channel with PET-MAD, 10 runs (307 atoms): 1,153 to 1,946 s each on 16 vCPUs (AMD EPYC, Intel Xeon).", "r²SCAN relaxation of the stack in our DFT code, 10 runs (403 atoms): 193 to 441 s each on 16 vCPUs (AMD EPYC, Intel Xeon)."]}